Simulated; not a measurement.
{"formula": "C18H14F2N2Si", "space_group": "P-1", "property": "electric field gradients and quadrupole couplings", "method": {"name": "r²SCAN+rVV10", "program": "dft", "known_error": "In our tests on 74 crystals, 83 quadrupole couplings of various elements lay typically 10% from the measured ones, and within 25% four times in five, though small ones can be far off."}, "notes": ["The gradients are for atoms at rest. Vzz is the tensor's principal value of largest size. A coupling is the size of eQVzz/h, for the isotope's tabulated quadrupole moment Q (Stone, IAEA, INDC(NDS)-0833, 2021). A site's number counts its element's sites in the structure's order.", "Our tests had no ²H, and no ¹⁴N in a molecule. Where water or a CH₃, NH₃ or NH₄ group turns, a measured coupling is an average, and can be far smaller.", "The remaining notes are on the crystal's structure and ground state.", "In a crystal of molecules, the gap in r²SCAN+rVV10 was typically 35 to 45% narrower than by G₀W₀ in our tests."], "caution": "Some of these results are doubtful; see the notes after them.", "values": {"sites": {"N1": {"Vzz_1e21_V_per_m2": -7.93, "asymmetry": 0.24, "Vzz_axis": "at 62° to its shortest bond (to N)", "isotope": "14N", "quadrupole_coupling_size_MHz": 3.92, "highest_NQR_line_MHz": 3.18}, "N2": {"Vzz_1e21_V_per_m2": -11.2, "asymmetry": 0.37, "Vzz_axis": "at 62° to its shortest bond (to N)", "isotope": "14N", "quadrupole_coupling_size_MHz": 5.53, "highest_NQR_line_MHz": 4.65}, "H1": {"Vzz_1e21_V_per_m2": 2.92, "asymmetry": 0.03, "isotope": "2H", "quadrupole_coupling_size_MHz": 0.202, "highest_NQR_line_MHz": 0.153}, "H2": {"Vzz_1e21_V_per_m2": 2.89, "asymmetry": 0.05, "isotope": "2H", "quadrupole_coupling_size_MHz": 0.2, "highest_NQR_line_MHz": 0.152}, "H3": {"Vzz_1e21_V_per_m2": 2.89, "asymmetry": 0.05, "isotope": "2H", "quadrupole_coupling_size_MHz": 0.2, "highest_NQR_line_MHz": 0.152}, "H4": {"Vzz_1e21_V_per_m2": 2.83, "asymmetry": 0.07, "isotope": "2H", "quadrupole_coupling_size_MHz": 0.196, "highest_NQR_line_MHz": 0.15}, "H5": {"Vzz_1e21_V_per_m2": 2.89, "asymmetry": 0.05, "isotope": "2H", "quadrupole_coupling_size_MHz": 0.199, "highest_NQR_line_MHz": 0.152}, "H6": {"Vzz_1e21_V_per_m2": 2.84, "asymmetry": 0.07, "isotope": "2H", "quadrupole_coupling_size_MHz": 0.196, "highest_NQR_line_MHz": 0.151}, "H7": {"Vzz_1e21_V_per_m2": 2.88, "asymmetry": 0.05, "isotope": "2H", "quadrupole_coupling_size_MHz": 0.199, "highest_NQR_line_MHz": 0.152}, "H8": {"Vzz_1e21_V_per_m2": 2.82, "asymmetry": 0.05, "isotope": "2H", "quadrupole_coupling_size_MHz": 0.195, "highest_NQR_line_MHz": 0.149}, "H9": {"Vzz_1e21_V_per_m2": 2.87, "asymmetry": 0.06, "isotope": "2H", "quadrupole_coupling_size_MHz": 0.198, "highest_NQR_line_MHz": 0.152}, "H10": {"Vzz_1e21_V_per_m2": 2.88, "asymmetry": 0.06, "isotope": "2H", "quadrupole_coupling_size_MHz": 0.199, "highest_NQR_line_MHz": 0.152}, "H11": {"Vzz_1e21_V_per_m2": 2.9, "asymmetry": 0.05, "isotope": "2H", "quadrupole_coupling_size_MHz": 0.2, "highest_NQR_line_MHz": 0.153}, "H12": {"Vzz_1e21_V_per_m2": 2.83, "asymmetry": 0.06, "isotope": "2H", "quadrupole_coupling_size_MHz": 0.196, "highest_NQR_line_MHz": 0.15}, "H13": {"Vzz_1e21_V_per_m2": 2.84, "asymmetry": 0.06, "isotope": "2H", "quadrupole_coupling_size_MHz": 0.196, "highest_NQR_line_MHz": 0.15}, "H14": {"Vzz_1e21_V_per_m2": 2.85, "asymmetry": 0.06, "isotope": "2H", "quadrupole_coupling_size_MHz": 0.197, "highest_NQR_line_MHz": 0.151}, "Si": {"Vzz_1e21_V_per_m2": -6.21, "asymmetry": 0.85}, "C1": {"Vzz_1e21_V_per_m2": 3.48, "asymmetry": 0.02}, "C2": {"Vzz_1e21_V_per_m2": 3.32, "asymmetry": 0.06}, "C3": {"Vzz_1e21_V_per_m2": 3.15, "asymmetry": 0.34}, "C4": {"Vzz_1e21_V_per_m2": 3.07, "asymmetry": 0.19}, "C5": {"Vzz_1e21_V_per_m2": 3.09, "asymmetry": 0.03}, "C6": {"Vzz_1e21_V_per_m2": 3.21, "asymmetry": 0.09}, "C7": {"Vzz_1e21_V_per_m2": -2.62, "asymmetry": 0.62}, "C8": {"Vzz_1e21_V_per_m2": 3.38, "asymmetry": 0.13}, "C9": {"Vzz_1e21_V_per_m2": -2.69, "asymmetry": 0.22}, "C10": {"Vzz_1e21_V_per_m2": 3.27, "asymmetry": 0.12}, "C11": {"Vzz_1e21_V_per_m2": 3.23, "asymmetry": 0.3}, "C12": {"Vzz_1e21_V_per_m2": 2.96, "asymmetry": 0.1}, "C13": {"Vzz_1e21_V_per_m2": 3.09, "asymmetry": 0.2}, "C14": {"Vzz_1e21_V_per_m2": 3.27, "asymmetry": 0.02}, "C15": {"Vzz_1e21_V_per_m2": 3.22, "asymmetry": 0.01}, "C16": {"Vzz_1e21_V_per_m2": 3.07, "asymmetry": 0.15}, "C17": {"Vzz_1e21_V_per_m2": 2.97, "asymmetry": 0.12}, "C18": {"Vzz_1e21_V_per_m2": 3.03, "asymmetry": 0.15}, "F1": {"Vzz_1e21_V_per_m2": 11.4, "asymmetry": 0.33}, "F2": {"Vzz_1e21_V_per_m2": 10.1, "asymmetry": 0.08}}}, "structure": {"cell": {"a": 8.339, "b": 8.977, "c": 10.812, "alpha": 104.87, "beta": 106.83, "gamma": 93.61}, "sites": [["N", "2i", 0.2039, 0.4584, 0.3308], ["N", "2i", 0.2511, 0.4558, 0.4518], ["H", "2i", 0.0299, 0.9093, 0.5413], ["H", "2i", 0.0512, 0.372, 0.0711], ["H", "2i", 0.0708, 0.9071, 0.7739], ["H", "2i", 0.0906, 0.143, 0.9053], ["H", "2i", 0.2109, 0.7018, 0.8607], ["H", "2i", 0.2379, 0.5974, 0.0625], ["H", "2i", 0.242, 0.1911, 0.7773], ["H", "2i", 0.2986, 0.4891, 0.7048], ["H", "2i", 0.2742, 0.0913, 0.5508], ["H", "2i", 0.308, 0.9785, 0.9795], ["H", "2i", 0.4316, 0.2694, 0.387], ["H", "2i", 0.4489, 0.8612, 0.4803], ["H", "2i", 0.4782, 0.0413, 0.2202], ["H", "2i", 0.5128, 0.6569, 0.0294], ["Si", "2i", 0.1209, 0.6938, 0.3106], ["C", "2i", 0.0882, 0.8165, 0.5752], ["C", "2i", 0.1139, 0.8168, 0.7087], ["C", "2i", 0.1355, 0.6991, 0.4868], ["C", "2i", 0.144, 0.2991, 0.1026], ["C", "2i", 0.1672, 0.1701, 0.0101], ["C", "2i", 0.191, 0.701, 0.7569], ["C", "2i", 0.2092, 0.5818, 0.5374], ["C", "2i", 0.2397, 0.5822, 0.6711], ["C", "2i", 0.2386, 0.3324, 0.2387], ["C", "2i", 0.2874, 0.0775, 0.0522], ["C", "2i", 0.3227, 0.7251, 0.2744], ["C", "2i", 0.3432, 0.668, 0.1475], ["C", "2i", 0.359, 0.2393, 0.2812], ["C", "2i", 0.3634, 0.2138, 0.7631], ["C", "2i", 0.3837, 0.1128, 0.1878], ["C", "2i", 0.3812, 0.1577, 0.6361], ["C", "2i", 0.4624, 0.8135, 0.3815], ["C", "2i", 0.4984, 0.7, 0.1285], ["F", "2i", 0.0328, 0.4089, 0.8181], ["F", "2i", 0.0546, 0.8626, 0.312]], "relaxed_in": "r²SCAN+rVV10", "starting_structure": "a measured one from the Crystallography Open Database"}, "ground_state": {"method": "r²SCAN+rVV10", "program": "dft", "energy_above_hull_meV_per_atom": 256, "magnetic_order": "none"}, "notes_on_the_results": {"notes": ["By Löwdin's projections, N1's p orbital along the axis of Vzz holds 1.47 electrons, and the two across it 1.11 each on average; N2's p orbital along the axis of Vzz holds 1.56 electrons, and the two across it 1.04 each on average. These counts move charge from anions to cations, so they compare only between sites with like neighbours, and to about 0.03 electron. In our tests such counts followed large changes of a gradient, but not always those of about 10%.", "Where the asymmetry is near 1, Vzz's sign and axis say little.", "The remaining notes are on the crystal's structure and ground state.", "Its volume ends 5% smaller than in the measured structure from which it began. The calculation leaves out thermal and zero-point expansion."]}, "run_times": {"this_property": ["r²SCAN+rVV10 single point with electric field gradients (74 atoms, 72 k-points): 35 s on 16 vCPUs (Intel Xeon).", "r²SCAN+rVV10 single point (74 atoms, 72 k-points): 83 s on 16 vCPUs (Intel Xeon).", "Together these used 31 vCPU-minutes."]}}